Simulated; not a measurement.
{"material": "amorphous Al₄₄Ge₂₉Si₂₁B₆ oxide", "family": "silicate glasses and oxynitrides", "design": {"base": "Al", "second": "Ge", "second_percent": 29, "third": "Si", "third_percent": 21, "fourth": "B", "fourth_percent": 6, "nitrogen": 0}, "nominal_atomic_percent": {"Al": 16.0, "B": 2.18, "Ge": 10.55, "O": 63.64, "Si": 7.64}, "method": "One cell of this glass, which learned potentials quenched from the melt and DFT then relaxed. One cell's values scatter about the glass's. Springs kept the hot anions from pairing. So fast a quench leaves more disorder than a real glass has, and the composition may really crystallise or unmix. VASP then calculated the cells in r²SCAN+rVV10 at one k-point, without spin. A cell counts as relaxed if no force is over 0.15 eV/Å. A learned potential proposes how the ions follow a strain or a field, and directions in which it slides are pinned. That can leave one cell's modulus a fifth too high. The moduli are Voigt's averages, an upper bound. Neighbours are counted within 1.32 times the cation's usual distance to its three nearest anions, and their means are over the cations. The mean bond length averages each kind of bond's median. The formation energy is from the elements' crystals and molecules, whose runs had their own cutoff and k-meshes, with no correction. The electrons' responses are plain r²SCAN's. The spectrum is of independent electrons on a finer mesh, with the empty bands raised by HSE06's shift. Tauc's line is fitted where α is 30,000 to 200,000 per cm, and no gap is given where it ends well below the cells' lowest transitions. The index is at 633 nm, from ε∞ in a finite field, with that spectrum's dispersion.", "check_against_measurements": {"summary": "Against measurements on dense films and bulk glasses of oxides and oxynitrides, this method's mean error, and its root-mean-square error in a change, were: density 1% low and 5% (45 cases); Young's modulus 18% low and 21% (29 cases); index 1% high and 3% (34 cases); dielectric constant κ 3% low and 37% (76 cases); Tauc gap 13% low and 23% (31 cases, and 1 with no value). Over amorphous materials of all sorts, they were 1% high and 2% for 50 bond lengths, and 1% high and 13% for 53 coordination numbers. No formation energy or thermal conductivity was compared.", "properties": {"density": {"bar": "met", "least_change_taken_as_resolved": "12%"}, "Young's modulus": {"bar": "missed, with an error in a change of 21% (23% among films), against a bar of 11% and 64% for predicting no change", "least_change_taken_as_resolved": "26%"}, "refractive index": {"bar": "missed, with an error in a change of 4.1% among films, against a bar of 3.5% and 19% for predicting no change", "least_change_taken_as_resolved": "7%"}, "dielectric constant κ": {"bar": "missed, with an error in a change of 37% (45% among films), against a bar of 15% and 90% for predicting no change", "least_change_taken_as_resolved": "45%"}, "Tauc gap": {"bar": "missed, with an error in a change of 23%, against a bar of 9% and 39% for predicting no change", "least_change_taken_as_resolved": "26%"}, "mean bond length": {"bar": "missed, with an error in a change of 2.7% among films, against a bar of 2% and 22% for predicting no change", "least_change_taken_as_resolved": "4%"}, "mean coordination number": {"bar": "missed, with an error in a change of 13% (15% among films), against a bar of 10% and 69% for predicting no change", "least_change_taken_as_resolved": "17%"}}}, "atoms_in_the_cell": {"Al": 16, "B": 2, "Ge": 10, "O": 63, "Si": 8}, "density_g_per_cm3": 3.21, "youngs_modulus_gpa": 80.315, "mean_coordination": 4.194, "mean_bond_length_angstrom": 1.747, "formation_energy_ev_per_atom": -2.64, "static_dielectric_constant": 7.771, "refractive_index": 1.629, "tauc_gap_ev": 5.299, "bulk_modulus_gpa": 42.688, "shear_modulus_gpa": 33.847, "electronic_dielectric_constant": 2.612, "hse06_gap_between_levels_at_gamma_ev": 4.822, "failures": [], "structure_from_the_learned_potential": {"cubic_cell_side_angstrom": 10.784, "positions_angstrom": {"Al": [[5.009, 4.87, 10.293], [6.819, 9.824, 9.171], [3.407, 2.277, 0.645], [2.162, 6.903, 5.959], [8.218, 2.351, 4.841], [9.111, 6.913, 2.632], [0.962, 4.866, 7.367], [10.595, 7.92, 7.924], [4.009, 0.801, 8.545], [10.564, 4.727, 4.575], [9.642, 5.161, 9.035], [2.105, 3.421, 9.284], [8.456, 6.896, 5.679], [8.806, 2.475, 10.433], [8.305, 0.331, 1.916], [10.236, 2.339, 3.097]], "B": [[3.222, 5.969, 8.594], [2.896, 8.248, 0.406]], "Ge": [[1.574, 4.428, 1.776], [2.541, 1.451, 3.569], [6.05, 1.723, 10.529], [7.112, 9.163, 3.998], [6.883, 6.861, 8.567], [9.536, 9.793, 5.623], [9.001, 0.886, 7.79], [3.33, 2.731, 6.296], [2.75, 8.609, 8.587], [3.649, 10.477, 1.606]], "O": [[8.922, 4.31, 10.465], [10.73, 6.974, 3.29], [10.177, 8.672, 9.422], [0.575, 3.844, 3.121], [5.604, 0.417, 9.417], [10.19, 0.275, 6.632], [5.045, 3.144, 0.044], [4.428, 7.174, 3.126], [7.874, 9.467, 10.51], [2.101, 3.33, 7.407], [6.046, 8.34, 8.834], [7.578, 1.476, 0.628], [3.884, 6.93, 5.79], [5.937, 5.718, 4.744], [6.173, 5.415, 9.18], [1.783, 8.071, 4.72], [3.47, 10.732, 3.327], [4.204, 3.833, 5.272], [2.797, 5.244, 2.655], [2.288, 1.807, 5.212], [9.68, 1.608, 9.201], [8.684, 1.393, 3.332], [10.4, 9.542, 4.151], [5.741, 8.506, 4.808], [4.418, 1.728, 7.158], [4.69, 0.971, 0.979], [0.8, 1.075, 3.045], [8.733, 5.242, 2.246], [1.056, 5.351, 5.637], [2.12, 3.502, 0.364], [1.495, 8.224, 7.396], [4.915, 5.66, 1.014], [2.713, 7.048, 0.964], [3.456, 4.819, 9.335], [4.006, 8.98, 0.881], [0.49, 4.168, 8.978], [8.64, 4.357, 7.882], [8.065, 2.115, 6.746], [2.095, 8.757, 10.215], [7.901, 10.229, 5.175], [3.74, 7.166, 8.947], [2.394, 5.887, 7.549], [9.979, 0.04, 1.331], [8.147, 7.697, 3.987], [2.066, 0.374, 0.977], [6.196, 3.986, 6.909], [7.274, 6.808, 6.901], [9.763, 2.853, 1.352], [8.442, 6.855, 9.556], [3.066, 1.878, 9.618], [7.18, 2.626, 9.222], [9.215, 7.794, 1.144], [6.751, 3.183, 4.517], [0.255, 5.252, 0.919], [9.853, 3.029, 4.732], [3.094, 2.583, 2.411], [9.143, 5.518, 5.04], [3.494, 10.034, 8.083], [10.528, 6.19, 7.904], [9.585, 8.217, 6.435], [7.096, 9.983, 2.489], [7.859, 10.419, 7.932], [1.191, 9.199, 2.309]], "Si": [[8.96, 8.262, 10.422], [0.675, 8.36, 3.65], [4.975, 7.06, 4.66], [9.614, 4.508, 1.16], [3.806, 6.301, 1.945], [7.423, 3.376, 7.732], [0.702, 10.667, 1.822], [5.805, 4.198, 5.324]]}}, "structure_relaxed_by_dft": {"cubic_cell_side_angstrom": 10.766, "positions_angstrom": {"Al": [[5.003, 4.861, 10.297], [6.8, 9.811, 9.147], [3.396, 2.259, 0.644], [2.153, 6.88, 5.957], [8.193, 2.309, 4.828], [9.086, 6.893, 2.644], [0.95, 4.855, 7.366], [10.569, 7.913, 7.912], [4.007, 0.803, 8.524], [10.551, 4.686, 4.581], [9.613, 5.164, 9.021], [2.099, 3.419, 9.28], [8.453, 6.885, 5.67], [8.795, 2.472, 10.417], [8.296, 0.318, 1.897], [10.216, 2.33, 3.089]], "B": [[3.219, 5.959, 8.589], [2.875, 8.226, 0.402]], "Ge": [[1.574, 4.434, 1.781], [2.552, 1.457, 3.565], [6.039, 1.721, 10.517], [7.095, 9.166, 4.0], [6.865, 6.843, 8.547], [9.539, 9.788, 5.606], [9.005, 0.883, 7.785], [3.319, 2.736, 6.291], [2.743, 8.597, 8.564], [3.666, 10.449, 1.608]], "O": [[8.9, 4.304, 10.447], [10.719, 6.971, 3.251], [10.15, 8.665, 9.409], [0.57, 3.834, 3.122], [5.595, 0.415, 9.388], [10.206, 0.276, 6.629], [5.033, 3.145, 0.056], [4.415, 7.19, 3.138], [7.842, 9.453, 10.5], [2.09, 3.33, 7.409], [6.033, 8.328, 8.803], [7.576, 1.468, 0.625], [3.878, 6.923, 5.807], [5.925, 5.713, 4.728], [6.162, 5.398, 9.175], [1.779, 8.037, 4.71], [3.483, 10.716, 3.332], [4.187, 3.835, 5.251], [2.796, 5.244, 2.677], [2.268, 1.815, 5.207], [9.688, 1.608, 9.194], [8.671, 1.379, 3.312], [10.4, 9.533, 4.131], [5.734, 8.505, 4.829], [4.423, 1.733, 7.14], [4.699, 0.965, 0.973], [0.806, 1.078, 3.026], [8.697, 5.227, 2.241], [1.056, 5.326, 5.631], [2.11, 3.493, 0.372], [1.482, 8.212, 7.376], [4.918, 5.67, 1.028], [2.698, 7.027, 0.972], [3.451, 4.81, 9.338], [3.999, 8.954, 0.86], [0.483, 4.173, 8.982], [8.626, 4.343, 7.868], [8.052, 2.101, 6.733], [2.073, 8.734, 10.19], [7.902, 10.242, 5.165], [3.742, 7.159, 8.934], [2.379, 5.878, 7.549], [9.969, 0.03, 1.309], [8.137, 7.701, 3.994], [2.088, 0.392, 0.965], [6.177, 3.98, 6.894], [7.263, 6.777, 6.881], [9.758, 2.847, 1.344], [8.43, 6.838, 9.537], [3.068, 1.879, 9.598], [7.167, 2.614, 9.21], [9.182, 7.772, 1.151], [6.736, 3.162, 4.506], [0.25, 5.259, 0.924], [9.825, 3.005, 4.732], [3.103, 2.594, 2.408], [9.142, 5.526, 4.99], [3.482, 10.023, 8.058], [10.5, 6.184, 7.881], [9.566, 8.208, 6.423], [7.07, 9.97, 2.48], [7.867, 10.389, 7.923], [1.217, 9.194, 2.293]], "Si": [[8.935, 8.25, 10.414], [0.688, 8.347, 3.625], [4.966, 7.06, 4.67], [9.593, 4.505, 1.158], [3.802, 6.302, 1.961], [7.405, 3.363, 7.716], [0.715, 10.66, 1.799], [5.791, 4.19, 5.305]]}}, "run_times": ["melt and quench on the learned potential PET-MAD-S 1.6 (with VASP's single points, to correct its pressure), 6 runs (96 to 102 atoms): 6,460 to 9,452 s each on 4 vCPUs (AMD EPYC).", "r²SCAN+rVV10 relaxation in VASP, 6 runs (96 to 102 atoms): 393 to 1,237 s each on 16 vCPUs (AMD EPYC, Intel Xeon).", "r²SCAN response to a field in VASP, 4 runs (99 to 102 atoms): 1,064 to 2,238 s each on 16 vCPUs (AMD EPYC, Intel Xeon).", "r²SCAN response to a field in VASP (again, by damped steps, as the Born charges had missed their sum rule), 2 runs (99 to 102 atoms): 1,846 to 2,307 s each on 16 vCPUs (AMD EPYC, Intel Xeon).", "r²SCAN+rVV10 force constants in VASP, 4 runs (99 to 102 atoms): 827 to 1,259 s each on 16 vCPUs (AMD EPYC, Intel Xeon).", "r²SCAN+rVV10 elastic constants in VASP, 6 runs (96 to 102 atoms): 854 to 2,881 s each on 16 vCPUs (AMD EPYC, Intel Xeon).", "HSE06 levels in VASP, 4 runs (99 to 102 atoms): 160 to 266 s each on 16 vCPUs (AMD EPYC, Intel Xeon).", "r²SCAN optical spectrum in VASP, 4 runs (99 to 102 atoms): 624 to 728 s each on 16 vCPUs (AMD EPYC, Intel Xeon)."]}